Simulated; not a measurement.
{"material": "amorphous Be₀.₈Si₀.₂O₁.₂ on GaN", "family": "amorphous insulators on GaN and silicon carbide", "design": {"channel": "GaN", "host": "Be", "guest": "Si", "share": 0.2, "nitrogen": 0}, "what": "one cell of amorphous Be₀.₈Si₀.₂O₁.₂", "formula": "Be52O78Si13", "method": "Quenched from the melt with the learned potential PET-MAD, which also gave the vibrations, and relaxed with its cell in r²SCAN (our DFT code). The gap with vibrations is from one snapshot, so its difference from the gap at rest is noisy. A gap is at Γ. It passes over one filled level for every 20 anions, and up to as many empty ones that are spread over fewer than ten atoms. The optical permittivity is from r²SCAN in VASP.", "check_against_measurements": {"summary": "Barriers for holes were compared with 18 photoemission values from three groups, mostly of simple oxides on GaN. A change of insulator within one group's values was 0.63 eV off, against 1.03 eV for predicting no change, but among the metal oxides alone it was hardly better than predicting no change. Barriers for electrons failed the same check (1.6 eV off, no better than no change), and oxynitrides, the interface's own dipole and the other properties are unchecked.", "properties": {"barrier for holes": {"bar": "missed, with an error in a change of 0.63 eV, where 0.5 was allowed and predicting no change gives 1.03", "least_change_taken_as_resolved": "0.65 eV"}}, "failed": {"barrier for electrons": "an error in a change of 1.63 eV, against a bar of 0.50 and 1.60 for predicting no change"}}, "known_limit": "Against 12 measured cases on GaN and SiC, ten of this method's conduction edges were within about 0.8 eV, as often high as low. MgO's was about 3 eV too low, and that of an oxide of Al and Ti 1.5 eV too high. So a change in the barrier for electrons between insulators was no better than predicting none.", "caveats": ["By our own rule, a cell is partly crystallised if its cations' strongest Bragg peak is over half a perfect crystal's. Glassy ones have 0.15 to 0.4 of it, and some lie between.", "The hybrid's gaps of these glasses can miss those of real films by about 2 eV either way. Silica's is 9.9 eV against a measured 8.9 (Afanas'ev and Stesmans, 2000), and MgO's barriers on GaN are 2.3 eV for holes and 0.1 for electrons, against a measured 1.2 and 2.8 (Supardan and colleagues, 2019)."], "quench_ps": 14.4, "partly_crystallised": false, "density_g_cm3": 2.309, "optical_permittivity_zz": 2.461, "gap_ev": {"r2scan": 5.069, "hse06": 6.213, "dielectric_dependent_pbe0": 8.519, "dielectric_dependent_pbe0_with_vibrations": 8.142}, "cations": {"Be": {"anions_around": 3.404, "median_bond_angstrom": 1.581}, "Si": {"anions_around": 4.0, "median_bond_angstrom": 1.632}}, "largest_force_left_ev_angstrom": 0.052, "structure_from_learned_potential": {"lattice_angstrom": [[11.466, 0.0, 0.0], [0.0, 11.466, 0.0], [0.0, 0.0, 11.466]], "sites_fractional": [["O", 0.764, 0.5322, 0.3756], ["O", 0.0915, 0.9798, 0.6435], ["O", 0.7679, 0.8638, 0.1096], ["Be", 0.4226, 0.6463, 0.4034], ["O", 0.684, 0.9746, 0.808], ["O", 0.3686, 0.4216, 0.236], ["Be", 0.0878, 0.9903, 0.1053], ["Si", 0.2781, 0.5469, 0.9254], ["O", 0.7192, 0.2787, 0.0074], ["O", 0.7321, 0.4769, 0.6713], ["O", 0.0023, 0.1613, 0.3835], ["O", 0.823, 0.1973, 0.2141], ["Si", 0.3888, 0.1577, 0.2358], ["Be", 0.1737, 0.8888, 0.7048], ["Be", 0.0134, 0.7626, 0.1461], ["O", 0.3161, 0.1486, 0.3534], ["O", 0.7326, 0.683, 0.5458], ["Be", 0.5547, 0.0255, 0.118], ["O", 0.1058, 0.0695, 0.2089], ["O", 0.3408, 0.9041, 0.5086], ["Be", 0.0513, 0.3195, 0.6586], ["Be", 0.2202, 0.6503, 0.493], ["Be", 0.1761, 0.0367, 0.5434], ["O", 0.5312, 0.5571, 0.4253], ["Be", 0.989, 0.0648, 0.7096], ["Be", 0.5571, 0.6488, 0.053], ["Be", 0.658, 0.2517, 0.8829], ["O", 0.058, 0.35, 0.5306], ["Be", 0.0574, 0.2971, 0.0477], ["O", 0.089, 0.3085, 0.176], ["Be", 0.2266, 0.7374, 0.2777], ["Be", 0.269, 0.2229, 0.6771], ["O", 0.5577, 0.6509, 0.7157], ["O", 0.3361, 0.1099, 0.92], ["O", 0.1485, 0.0141, 0.9904], ["O", 0.7535, 0.779, 0.7222], ["Be", 0.0544, 0.6751, 0.6278], ["O", 0.5373, 0.985, 0.4111], ["Be", 0.289, 0.2208, 0.0117], ["O", 0.2854, 0.1972, 0.1436], ["Be", 0.4926, 0.6372, 0.8258], ["O", 0.9469, 0.1774, 0.6244], ["O", 0.1392, 0.7228, 0.159], ["Be", 0.8968, 0.541, 0.1783], ["Be", 0.3034, 0.404, 0.3548], ["O", 0.9033, 0.6792, 0.1569], ["O", 0.8692, 0.8705, 0.9023], ["O", 0.345, 0.6461, 0.2725], ["O", 0.3959, 0.3092, 0.97], ["Si", 0.8399, 0.2471, 0.6898], ["O", 0.1904, 0.7503, 0.4069], ["O", 0.7911, 0.2068, 0.8166], ["O", 0.6329, 0.3627, 0.4519], ["Be", 0.1165, 0.4618, 0.4847], ["O", 0.5076, 0.7255, 0.9313], ["Be", 0.4937, 0.4272, 0.9387], ["Be", 0.2403, 0.8793, 0.4144], ["O", 0.4314, 0.0326, 0.1758], ["O", 0.1537, 0.244, 0.9616], ["Be", 0.205, 0.7691, 0.8213], ["Be", 0.0802, 0.4086, 0.2683], ["Be", 0.5748, 0.1038, 0.4465], ["O", 0.925, 0.3657, 0.717], ["Be", 0.9004, 0.2166, 0.316], ["Be", 0.663, 0.5067, 0.121], ["Be", 0.9801, 0.8917, 0.6176], ["Si", 0.8209, 0.3787, 0.9954], ["Si", 0.7966, 0.9008, 0.7832], ["O", 0.3464, 0.606, 0.5097], ["O", 0.2887, 0.564, 0.0687], ["O", 0.2472, 0.8983, 0.8166], ["Be", 0.8681, 0.4395, 0.364], ["O", 0.1824, 0.4567, 0.8872], ["Be", 0.6551, 0.3937, 0.6048], ["O", 0.9377, 0.2963, 0.9875], ["O", 0.8197, 0.4677, 0.885], ["O", 0.5659, 0.3526, 0.8419], ["Be", 0.7081, 0.1417, 0.2676], ["Be", 0.0838, 0.0624, 0.3434], ["O", 0.5148, 0.4064, 0.6172], ["Be", 0.3374, 0.9358, 0.1583], ["Be", 0.1056, 0.117, 0.9188], ["O", 0.3781, 0.3807, 0.4613], ["O", 0.9573, 0.7689, 0.5822], ["O", 0.8061, 0.4653, 0.1072], ["O", 0.3369, 0.8876, 0.0252], ["O", 0.6063, 0.4443, 0.2352], ["O", 0.5518, 0.947, 0.0006], ["O", 0.4782, 0.7704, 0.3804], ["Si", 0.6366, 0.7355, 0.6398], ["Be", 0.7531, 0.6701, 0.4146], ["O", 0.4046, 0.5317, 0.8618], ["Be", 0.1668, 0.3323, 0.8536], ["O", 0.9872, 0.8932, 0.1022], ["O", 0.7305, 0.2652, 0.605], ["Be", 0.1602, 0.1925, 0.1948], ["Be", 0.8932, 0.1619, 0.9082], ["O", 0.8598, 0.3136, 0.4139], ["O", 0.1728, 0.4382, 0.359], ["Be", 0.9803, 0.2497, 0.484], ["Be", 0.5994, 0.0166, 0.8931], ["Si", 0.4324, 0.2059, 0.8755], ["Si", 0.468, 0.8327, 0.0145], ["Be", 0.4886, 0.3152, 0.5049], ["O", 0.1432, 0.7553, 0.7046], ["O", 0.2208, 0.6813, 0.9204], ["Be", 0.7645, 0.1589, 0.096], ["Be", 0.3573, 0.1466, 0.4815], ["O", 0.0008, 0.1139, 0.8383], ["O", 0.9617, 0.4765, 0.2753], ["Be", 0.339, 0.5406, 0.1921], ["Be", 0.4163, 0.7689, 0.2577], ["Be", 0.2681, 0.9754, 0.929], ["O", 0.4882, 0.7635, 0.1362], ["O", 0.302, 0.8599, 0.2576], ["O", 0.4852, 0.1822, 0.5097], ["O", 0.7563, 0.7559, 0.3169], ["Si", 0.4755, 0.8786, 0.474], ["O", 0.2593, 0.137, 0.5773], ["Be", 0.2131, 0.6803, 0.0598], ["O", 0.6604, 0.0879, 0.1525], ["Si", 0.6305, 0.4776, 0.3704], ["O", 0.6794, 0.6497, 0.1217], ["Be", 0.8511, 0.7019, 0.6333], ["O", 0.5552, 0.5102, 0.0304], ["O", 0.6925, 0.1497, 0.3985], ["O", 0.1607, 0.2851, 0.7303], ["O", 0.5583, 0.8377, 0.5859], ["O", 0.5616, 0.1456, 0.8869], ["Si", 0.77, 0.741, 0.1806], ["O", 0.9186, 0.6022, 0.708], ["O", 0.3918, 0.2514, 0.7449], ["Be", 0.4893, 0.3684, 0.2219], ["O", 0.1477, 0.9827, 0.4249], ["Be", 0.4877, 0.3513, 0.7316], ["Be", 0.4264, 0.496, 0.5212], ["O", 0.8489, 0.071, 0.0134], ["O", 0.8886, 0.9621, 0.6934], ["Be", 0.7332, 0.2617, 0.4613], ["Si", 0.847, 0.4883, 0.7458], ["O", 0.1159, 0.5799, 0.5478], ["O", 0.5008, 0.2394, 0.2347], ["Si", 0.8657, 0.9294, 0.0307]]}, "structure_after_r2scan": {"lattice_angstrom": [[11.296, -0.023, -0.054], [-0.023, 11.464, -0.016], [-0.054, -0.016, 11.559]], "sites_fractional": [["O", 0.7657, 0.5373, 0.3769], ["O", 0.095, 0.9769, 0.6429], ["O", 0.7644, 0.8631, 0.1075], ["Be", 0.4206, 0.6473, 0.4045], ["O", 0.6828, 0.9721, 0.8078], ["O", 0.3695, 0.4218, 0.2354], ["Be", 0.087, 0.9916, 0.1055], ["Si", 0.2761, 0.5449, 0.9268], ["O", 0.7204, 0.2799, 0.0047], ["O", 0.7344, 0.4804, 0.6696], ["O", 0.0027, 0.1653, 0.3802], ["O", 0.8205, 0.2067, 0.2122], ["Si", 0.3905, 0.1565, 0.2352], ["Be", 0.1772, 0.8853, 0.7041], ["Be", 0.0131, 0.7641, 0.1464], ["O", 0.3151, 0.1511, 0.3507], ["O", 0.7273, 0.6858, 0.5461], ["Be", 0.5549, 0.024, 0.1168], ["O", 0.106, 0.071, 0.2083], ["O", 0.3318, 0.9037, 0.5123], ["Be", 0.0529, 0.3133, 0.6582], ["Be", 0.2154, 0.6499, 0.4908], ["Be", 0.1821, 0.0299, 0.5414], ["O", 0.5307, 0.5591, 0.424], ["Be", 0.9914, 0.0633, 0.7093], ["Be", 0.5589, 0.6432, 0.0519], ["Be", 0.6598, 0.2513, 0.8808], ["O", 0.0633, 0.3476, 0.5325], ["Be", 0.0612, 0.2987, 0.0465], ["O", 0.0924, 0.3107, 0.1743], ["Be", 0.2249, 0.7354, 0.2761], ["Be", 0.2697, 0.2204, 0.6762], ["O", 0.5551, 0.652, 0.7204], ["O", 0.3355, 0.1059, 0.9185], ["O", 0.1476, 0.0125, 0.9913], ["O", 0.7539, 0.7769, 0.7234], ["Be", 0.0508, 0.6717, 0.6287], ["O", 0.5341, 0.9866, 0.4199], ["Be", 0.2908, 0.2177, 0.0107], ["O", 0.2878, 0.1956, 0.1412], ["Be", 0.4913, 0.6348, 0.8299], ["O", 0.9492, 0.177, 0.6263], ["O", 0.1399, 0.7218, 0.1567], ["Be", 0.8975, 0.5433, 0.1781], ["Be", 0.3039, 0.4039, 0.353], ["O", 0.9023, 0.6814, 0.1605], ["O", 0.8697, 0.8701, 0.9036], ["O", 0.3453, 0.6465, 0.2728], ["O", 0.398, 0.3057, 0.967], ["Si", 0.8407, 0.2471, 0.6896], ["O", 0.1852, 0.7472, 0.4031], ["O", 0.791, 0.2062, 0.8145], ["O", 0.6331, 0.3662, 0.4522], ["Be", 0.1186, 0.46, 0.4853], ["O", 0.5064, 0.7208, 0.9383], ["Be", 0.4955, 0.4232, 0.9374], ["Be", 0.2338, 0.8768, 0.4117], ["O", 0.4323, 0.0301, 0.178], ["O", 0.1557, 0.2414, 0.9619], ["Be", 0.2046, 0.7659, 0.8204], ["Be", 0.0813, 0.4094, 0.2666], ["Be", 0.5757, 0.1064, 0.4481], ["O", 0.927, 0.3658, 0.7168], ["Be", 0.8985, 0.2214, 0.3149], ["Be", 0.6648, 0.5045, 0.1221], ["Be", 0.9805, 0.8901, 0.6164], ["Si", 0.8231, 0.3807, 0.9926], ["Si", 0.7973, 0.8996, 0.7839], ["O", 0.344, 0.6068, 0.5096], ["O", 0.291, 0.5653, 0.0685], ["O", 0.2487, 0.8948, 0.8179], ["Be", 0.8698, 0.4443, 0.3646], ["O", 0.1773, 0.4539, 0.8925], ["Be", 0.6561, 0.3963, 0.6045], ["O", 0.9409, 0.2987, 0.985], ["O", 0.8229, 0.4699, 0.8831], ["O", 0.5695, 0.3533, 0.8394], ["Be", 0.7042, 0.1489, 0.2641], ["Be", 0.0824, 0.0641, 0.3414], ["O", 0.5143, 0.4079, 0.6177], ["Be", 0.336, 0.9333, 0.1603], ["Be", 0.1077, 0.1151, 0.9187], ["O", 0.3775, 0.3816, 0.4604], ["O", 0.9551, 0.7684, 0.579], ["O", 0.8083, 0.4673, 0.1037], ["O", 0.3342, 0.8834, 0.0282], ["O", 0.6091, 0.444, 0.2365], ["O", 0.5511, 0.946, 1.0], ["O", 0.475, 0.7731, 0.3862], ["Si", 0.6329, 0.7359, 0.6426], ["Be", 0.7501, 0.6755, 0.4156], ["O", 0.403, 0.5289, 0.8624], ["Be", 0.1658, 0.3295, 0.8551], ["O", 0.9863, 0.8938, 0.1037], ["O", 0.7306, 0.2665, 0.604], ["Be", 0.1623, 0.1939, 0.195], ["Be", 0.8932, 0.1597, 0.9057], ["O", 0.8609, 0.318, 0.4142], ["O", 0.1728, 0.4387, 0.3594], ["Be", 0.983, 0.2523, 0.4805], ["Be", 0.5992, 0.015, 0.8932], ["Si", 0.4322, 0.2015, 0.8737], ["Si", 0.4684, 0.8307, 0.0191], ["Be", 0.4897, 0.3183, 0.5049], ["O", 0.1438, 0.7521, 0.7036], ["O", 0.2193, 0.6793, 0.9197], ["Be", 0.7651, 0.1618, 0.0947], ["Be", 0.3561, 0.153, 0.4788], ["O", 0.0019, 0.1119, 0.8375], ["O", 0.9622, 0.4777, 0.2741], ["Be", 0.3394, 0.5412, 0.1924], ["Be", 0.4168, 0.7714, 0.2613], ["Be", 0.2673, 0.9714, 0.9304], ["O", 0.4902, 0.7691, 0.1425], ["O", 0.2998, 0.8603, 0.2604], ["O", 0.4863, 0.186, 0.5097], ["O", 0.7532, 0.7605, 0.3177], ["Si", 0.47, 0.8803, 0.4803], ["O", 0.259, 0.138, 0.5737], ["Be", 0.2149, 0.6821, 0.058], ["O", 0.6609, 0.0893, 0.15], ["Si", 0.6314, 0.4803, 0.3704], ["O", 0.6781, 0.6479, 0.1254], ["Be", 0.8496, 0.7025, 0.6328], ["O", 0.5569, 0.506, 0.0303], ["O", 0.6927, 0.1528, 0.3957], ["O", 0.1629, 0.2819, 0.7326], ["O", 0.5514, 0.8384, 0.5927], ["O", 0.5635, 0.1442, 0.8865], ["Si", 0.7679, 0.7431, 0.1827], ["O", 0.9231, 0.6039, 0.7072], ["O", 0.3942, 0.2472, 0.7434], ["Be", 0.4911, 0.3678, 0.2212], ["O", 0.1421, 0.9812, 0.423], ["Be", 0.4893, 0.3499, 0.7306], ["Be", 0.4242, 0.497, 0.521], ["O", 0.8491, 0.0715, 0.013], ["O", 0.8897, 0.9599, 0.6942], ["Be", 0.7335, 0.2646, 0.4607], ["Si", 0.8509, 0.4896, 0.7452], ["O", 0.1121, 0.5786, 0.5464], ["O", 0.5043, 0.2388, 0.2349], ["Si", 0.864, 0.9296, 0.0309]]}, "run_times": ["r²SCAN and HSE06 on the channel's crystal in our DFT code (4 atoms): 11 s on 16 vCPUs (Intel Xeon).", "melt, quench and vibrations of the glass with PET-MAD, 6 runs (143 atoms): 2,353 to 3,556 s each on 4 vCPUs (AMD EPYC).", "r²SCAN relaxation of the glass in our DFT code, 6 runs (143 atoms): 131 to 321 s each on 16 vCPUs (AMD EPYC, Intel Xeon).", "levels of the glass in our DFT code, once with HSE06 and twice with dielectric-dependent PBE0, 6 runs (143 atoms): 154 to 404 s each on 16 vCPUs (AMD EPYC, Intel Xeon).", "melt and quench of the insulator on the channel with PET-MAD, 10 runs (320 atoms): 1,354 to 3,474 s each on 16 vCPUs (AMD EPYC).", "r²SCAN relaxation of the stack in our DFT code, 10 runs (410 atoms): 277 to 821 s each on 16 vCPUs (AMD EPYC, Intel Xeon)."]}